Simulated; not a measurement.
{"formula": "Sc2CrRu5B2", "space_group": "P4/mbm", "property": "orbital make-up of the electronic states", "method": {"name": "r²SCAN, with Löwdin's projections of the states", "program": "our DFT code", "known_error": "In our tests on 61 crystals, our DFT code and VASP agreed within 0.05 eV on a centre and 1 point on a share nine times in ten, but another choice of orbitals often changes a share by 10 to 60% of itself, and typically moves a centre by 0.1 eV, or by 0.3 for an early metal's d and 0.7 for a metal's p."}, "notes": ["Our DFT code projects the states on free atoms' orbitals, made orthogonal by Löwdin's method, and our own script averages over energy, so counts and shares are approximate.", "A shell's centre is the mean energy of the middle 80% of its filled states, over all its element's atoms, and its marks are the means around their 10% and 90% points. Its count includes its share of the bonds, so a formally empty shell has one too.", "Energies are from the Fermi level, and states are counted down to −12 eV, or −17 for Sc 3d, Cr 3d and B 2p. A shell may have gaps between its marks, so its centre is a mean and needn't be a level. Weight in a distant band can pull a mark far out, and the centre too.", "Densities of states are of both spins, and are converged to about 5%, except beside narrow peaks and in dips. Those at the Fermi level are averaged over about 0.1 eV, so beside a steep edge they take in its tail.", "The rest of the states lies in shells that aren't named, such as most elements' outer s, or in no orbital, as between the atoms. Most metals' empty p shells aren't projected on, so their neighbours' counts and shares take in part of that weight.", "The d shell of Sc is wide enough to take in part of the neighbours' states, so its weight in the filled states and at the Fermi level can be too high."], "structure": {"cell": {"a": 9.265, "c": 2.989}, "sites": [["Sc", "4g", 0.1742, 0.6742, 0], ["Cr", "2a", 0, 0, 0], ["Ru", "2c", 0, 0.5, 0.5], ["Ru", "8j", 0.0702, 0.2102, 0.5], ["B", "4g", 0.3765, 0.8765, 0]], "relaxed_in": "r²SCAN", "starting_structure": "a calculated one from the Alexandria database"}, "values": {"filled_shells": {"Sc 3d": {"electrons_per_atom": 1.8, "centre_eV": -2.26, "lower_mark_eV": -5.1, "upper_mark_eV": -0.5}, "Cr 3d": {"electrons_per_atom": 5.0, "centre_eV": -2.48, "lower_mark_eV": -4.3, "upper_mark_eV": -0.7}, "Ru 4d": {"electrons_per_atom": 7.3, "centre_eV": -2.65, "lower_mark_eV": -5.1, "upper_mark_eV": -0.7}, "B 2p": {"electrons_per_atom": 2.4, "centre_eV": -4.0, "lower_mark_eV": -5.8, "upper_mark_eV": -1.2}}, "states_at_the_fermi_level_per_eV_per_atom": 0.61, "mean_states_per_eV_per_atom_in_ranges_from_the_fermi_level": {"−1.5 to 0 eV": 0.96, "−0.3 to 0 eV": 0.69, "0 to 0.3 eV": 0.51, "0 to 1.5 eV": 0.7}, "shares_at_the_fermi_level_percent": {"Ru 4d": 63, "Cr 3d": 11, "Sc 3d": 10, "B 2p": 6, "the rest": 10}, "states_at_the_fermi_level_per_eV_per_atom_of_its_element": {"Sc 3d": 0.3, "Cr 3d": 0.64, "Ru 4d": 0.77, "B 2p": 0.19}}, "ground_state": {"method": "r²SCAN", "program": "our DFT code", "energy_above_hull_meV_per_atom": 0, "magnetic_order": "none"}, "notes_on_the_results": {"notes": ["Within 1.5 eV of the Fermi level the density of states, per eV and atom and averaged over about 0.1 eV, is highest (1.27) at −1.25 eV. Within 1.5 eV of the Fermi level it is lowest (0.39) at +0.30 eV."]}, "run_times": {"this_property": ["Our DFT code, r²SCAN single point with density of states (20 atoms, 192 k-points, 1,078-point k-mesh for the density of states): 52 s on 16 vCPUs (AMD EPYC)."]}}